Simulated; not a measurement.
{"formula": "MgTi3V5O16", "space_group": "P1", "property": "magnetic ground state among collinear orders", "method": {"name": "r²SCAN+U (U = 1.4 eV on Ti and 1 eV on V)", "program": "dft", "known_error": "On oxides and halides with a U in our tests, it told rightly whether a magnet has a net moment or is an antiferromagnet in 158 of 184, missed measured ordered moments by 0.3 μB on average, and gave an order to 10 of 11 that really have none. Its competing phases and elements may have used any of our builds. Put on one zero, their energies agreed within 0.13 meV per atom in nine of ten, but about one magnetic run in fifty ended in another state."}, "notes": ["The moments are spins alone, and a site's is that within a sphere whose radius is about 0.4 of its atom's shortest bond.", "A label such as Ti1 counts that element's sites, in the structure's order.", "In our tests on oxides, the gap in r²SCAN with a U missed measured ones by 0.5 eV on average, and was about as often too wide as too narrow."], "caution": "Some of these results are doubtful; see the notes after them.", "values": {"magnetic_order": "ferromagnetic", "kind_of_order_is_decided_in_this_method": true, "net_moment_μB_per_formula_unit": 7.0, "magnetisation_T": 0.3, "site_moments_μB": {"Ti1": 0.05, "Ti2": 0.04, "Ti3": 0.05, "V1": 1.34, "V2": 0.88, "V3": 0.89, "V4": 1.39, "V5": 0.93, "O2": -0.1, "O4": -0.04, "O7": -0.08, "O9": -0.04, "O15": -0.07, "O16": -0.06}, "list_of_orders": [{"order": "parallel spins", "energy_meV_per_magnetic_atom": 0}, {"order": "spins opposed in none of the V3–V5 pairs at 2.94 Å, all of the V1–V4 pairs at 3.01 Å, none of the V2–V5 pairs at 3.19 Å, none of the V2–V4 pairs at 3.54 Å and none of the V1–V3 pairs at 3.54 Å", "energy_meV_per_magnetic_atom": 1.6}, {"order": "spins opposed in none of the V3–V5 pairs at 2.94 Å, none of the V1–V4 pairs at 3.01 Å, all of the V2–V5 pairs at 3.19 Å, none of the V2–V4 pairs at 3.54 Å and none of the V1–V3 pairs at 3.54 Å", "energy_meV_per_magnetic_atom": 1.7}, {"order": "spins opposed in all of the V3–V5 pairs at 2.94 Å, none of the V1–V4 pairs at 3.01 Å, none of the V2–V5 pairs at 3.19 Å, all of the V2–V4 pairs at 3.54 Å and half of the V1–V3 pairs at 3.54 Å", "energy_meV_per_magnetic_atom": 17.0}]}, "structure": {"cell": {"a": 5.869, "b": 5.873, "c": 9.104, "alpha": 90.95, "beta": 89.69, "gamma": 119.61}, "sites": [["Mg", "1a", 0.0007, 0.0003, 0.0042], ["Ti", "1a", 0.3284, 0.161, 0.6688], ["Ti", "1a", 0.504, 0.5095, 0.17], ["Ti", "1a", 0.8081, 0.6731, 0.6619], ["V", "1a", 0.0014, 0.0165, 0.406], ["V", "1a", 0.3131, 0.6647, 0.8873], ["V", "1a", 0.5003, 0.0123, 0.1881], ["V", "1a", 0.8249, 0.1673, 0.6838], ["V", "1a", 0.9998, 0.5095, 0.19], ["O", "1a", 0.0018, 0.9935, 0.7923], ["O", "1a", 0.0159, 0.5081, 0.7907], ["O", "1a", 0.1371, 0.8581, 0.5476], ["O", "1a", 0.1374, 0.2855, 0.5524], ["O", "1a", 0.1889, 0.3775, 0.0481], ["O", "1a", 0.1913, 0.814, 0.0514], ["O", "1a", 0.3356, 0.1611, 0.2795], ["O", "1a", 0.3435, 0.6688, 0.2832], ["O", "1a", 0.4918, 0.9924, 0.786], ["O", "1a", 0.4935, 0.5116, 0.7852], ["O", "1a", 0.625, 0.8142, 0.0481], ["O", "1a", 0.6583, 0.339, 0.5728], ["O", "1a", 0.674, 0.3339, 0.0762], ["O", "1a", 0.7035, 0.8602, 0.5494], ["O", "1a", 0.8489, 0.6806, 0.2788], ["O", "1a", 0.8467, 0.1687, 0.2774]], "relaxed_in": "r²SCAN+U (U = 1.4 eV on Ti and 1 eV on V)", "starting_structure": "a calculated one from the Alexandria database"}, "ground_state": {"method": "r²SCAN+U", "program": "dft", "energy_above_hull_meV_per_atom": 80}, "notes_on_the_results": {"notes": ["By their coarse meshes of k-points, the list's energies can be several meV off.", "This is the lowest state found from 46 collinear starts. The list's distances and energies, per V, are from rougher runs with fewer k-points, on the structure relaxed from parallel spins. With the two compared states relaxed and with the full k-points, the best other state lies 1.1 meV per V higher. The list leaves out further states, from +3.2 up.", "The electrons with a U may settle in several states, and this is the lowest that a search found in this cell."]}}